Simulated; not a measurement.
{"formula": "Na3Y2AcS6", "space_group": "C2/m", "property": "band gap", "method": {"name": "HSE06, without phonons or spin–orbit coupling, but for the values that name the coupling", "program": "dft", "known_error": "In our tests on 150 semiconductors to which it gave 1 to 4 eV, HSE06 missed the measured gap by 0.3 eV on average, and was up to about 1 eV too narrow in ionic ones."}, "notes": ["HSE06's band edges were sought on its k-mesh, at points where the ground state's bands lie at or near their edges, and where its own levels pointed to a narrower gap. So a place that symmetry doesn't fix is usually taken from those bands, and is only rough.", "The change that spin–orbit coupling makes to the gap is from HSE06 made self-consistent with it.", "Coordinates of k are in the reciprocal axes of the conventional cell."], "values": {"band_gap_eV": 3.43, "gap_type": "indirect", "valence_top_at": "near k = (0, 0.38, 0)", "conduction_bottom_at": "zone-boundary point k = (0, 1, 0)", "least_direct_gap_eV": 3.68, "least_direct_gap_at": "zone-boundary point k = (0.5, 0.5, −0.5)", "band_gap_with_spin_orbit_eV": 3.41, "least_direct_gap_with_spin_orbit_eV": 3.65}, "structure": {"cell": {"a": 7.116, "b": 12.334, "c": 7.059, "beta": 109.74}, "sites": [["Na", "2a", 0, 0, 0], ["Na", "4g", 0, 0.3328, 0], ["Y", "4h", 0, 0.1669, 0.5], ["Ac", "2d", 0, 0.5, 0.5], ["S", "4i", 0.225, 0, 0.7343], ["S", "8j", 0.2459, 0.1766, 0.2688]], "relaxed_in": "r²SCAN", "starting_structure": "a calculated one from the Alexandria database"}, "ground_state": {"method": "r²SCAN", "program": "dft", "energy_above_hull_meV_per_atom": 20, "band_gap_eV": 2.9, "band_gap_with_spin_orbit_eV": 2.88, "magnetic_order": "none"}, "run_times": {"this_property": ["HSE06 single point with band energies, 2 runs (12 atoms): 16 s (18 k-points, bands at 3 k-points) and 27 s (36 k-points, bands at 4 k-points) on 16 vCPUs (Intel Xeon).", "HSE06+SOC single point with band energies (12 atoms, 18 k-points, bands at 3 k-points): 6.8 min on 32 vCPUs (Intel Xeon).", "Together these used 3.8 vCPU-hours."]}}